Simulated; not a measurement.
{"formula": "MgZrN2", "space_group": "R-3m", "property": "electric field gradients and quadrupole couplings", "method": {"name": "r²SCAN", "program": "dft", "known_error": "In our tests on 74 crystals, 83 quadrupole couplings of various elements lay typically 10% from the measured ones, and within 25% four times in five, though small ones can be far off."}, "notes": ["The gradients are for atoms at rest. Vzz is the tensor's principal value of largest size. A coupling is the size of eQVzz/h, for the isotope's tabulated quadrupole moment Q (Stone, IAEA, INDC(NDS)-0833, 2021).", "The remaining notes are on the crystal's structure and ground state.", "The gap in r²SCAN is typically 20 to 30% too narrow, by our tests."], "caution": "The crystal's structure or ground state is in some doubt; see the notes after the results.", "structure": {"cell": {"a": 3.214, "c": 15.383}, "sites": [["Mg", "3a", 0, 0, 0], ["Zr", "3b", 0, 0, 0.5], ["N", "6c", 0, 0, 0.2461]], "relaxed_in": "r²SCAN", "starting_structure": "a calculated one from the Alexandria database"}, "values": {"sites": {"Mg": {"Vzz_1e21_V_per_m2": 0.0}, "Zr": {"Vzz_1e21_V_per_m2": 2.07, "asymmetry": 0.0, "isotope": "91Zr", "quadrupole_coupling_size_MHz": 8.79, "highest_NQR_line_MHz": 2.64}, "N": {"Vzz_1e21_V_per_m2": 0.172, "asymmetry": 0.0, "Vzz_axis": "along c", "isotope": "14N", "quadrupole_coupling_size_MHz": 0.085, "highest_NQR_line_MHz": 0.064}}}, "ground_state": {"method": "r²SCAN", "program": "dft", "energy_above_hull_meV_per_atom": 11, "magnetic_order": "none"}, "notes_on_the_results": {"notes": ["By Löwdin's projections, N's p orbital along the axis of Vzz holds 1.52 electrons, and the two across it 1.52 each on average. These counts move charge from anions to cations, so they compare only between sites with like neighbours, and to about 0.03 electron. In our tests an imbalance of under 0.2 electron followed the gradient poorly.", "At Mg, Vzz is under 0.005 in size, and is counted as zero.", "The remaining notes are on the crystal's structure and ground state.", "The crystal lies 11 meV per atom above another structure of this formula, one from the Materials Project in space group I4_1/amd."]}, "run_times": {"this_property": ["r²SCAN single point with electric field gradients (4 atoms, 864 k-points): 2 s on 4 vCPUs (AMD EPYC).", "r²SCAN single point (4 atoms, 864 k-points): 5 s on 4 vCPUs (Intel Xeon).", "Together these used 28 vCPU-seconds."]}}